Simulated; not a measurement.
{"formula": "TaNb2Te4S2", "space_group": "P3m1", "property": "relaxed structure and formation energy", "method": {"name": "r²SCAN+rVV10", "program": "dft", "known_error": "On layered crystals in our tests, it missed measured formation enthalpies by 0.08 eV per atom and volumes by 1.9% on average. Its competing phases and elements may have used any of our builds. Put on one zero, their energies agreed within 0.13 meV per atom in nine of ten, but about one magnetic run in fifty ended in another state."}, "notes": ["A learned potential took the relaxation's first steps, and DFT finished it. No distortion of lower symmetry was looked for, except any that an order of spins or orbitals brings, so the crystal may be unstable against one.", "The values with spin–orbit coupling rest on a further run, with no atom moved and the spins started along c. All the others leave it out.", "The hull is built from a list of measured and predicted phases of these elements, in the same method. Most of those were relaxed by a learned potential and then loosely by DFT, which in a few left the potential's cell as it was.", "In our tests the cohesive energies of 22 transition metals missed by 0.4 eV per atom on average, and a compound carries its elements' errors in proportion.", "The states at the Fermi level are averaged over about 0.1 eV.", "A label such as Nb1 counts that element's sites, in the structure's order.", "The formation energy is relative to bcc Ta, bcc Nb, trigonal Te and orthorhombic S₈.", "Our list of phases has no other structure of this formula, so none was compared.", "r²SCAN+rVV10 can give a metal moments that are too large, or that the real one lacks, and can choose the wrong order."], "caution": "Some of these results are doubtful; see the notes after them.", "values": {"formation_energy_eV_per_atom": -0.687, "energy_above_hull_meV_per_atom": 108, "cohesive_energy_eV_per_atom": 4.92, "band_gap_eV": 0.0, "states_at_fermi_level_per_eV_per_atom": 0.61, "unenhanced_sommerfeld_coefficient_mJ_per_K2_per_mol_of_atoms": 1.43, "density_g_per_cm3": 6.86, "volume_Å3_per_atom": 25.33, "magnetic_order": "ferrimagnetic", "kind_of_order_is_decided_in_this_method": false, "net_moment_μB_per_formula_unit": 0.64, "formation_energy_with_spin_orbit_eV_per_atom": -0.684, "band_gap_with_spin_orbit_eV": 0.0, "states_at_fermi_level_with_spin_orbit_per_eV_per_atom": 0.58, "dimensions_of_bonding": 2, "is_polar": true, "nearest_neighbours_Å": {"Ta–S": 2.53, "Nb–Te": 2.78}, "neighbours": {"Ta": "6 S at 2.53 Å and 6 Ta at 3.54 Å [TaS₆ trigonal prism]", "Nb1 and Nb2": "6 Te at 2.78 Å and 6 Nb at 3.54 Å [NbTe₆ trigonal prism]", "Te1, Te2, Te3 and Te4": "3 Nb at 2.78 Å", "S1 and S2": "3 Ta at 2.53 Å"}, "lowest_mixture_of_other_formulas": [{"formula": "NbTe2", "space_group": "C2/m", "share_of_atoms": 0.5, "formation_energy_eV_per_atom": -0.547, "structure_is_from": "the Materials Project"}, {"formula": "Ta4NbS8", "space_group": "P6_3/mmc", "share_of_atoms": 0.361, "formation_energy_eV_per_atom": -1.297, "structure_is_by_analogy": true}, {"formula": "NbTe4", "space_group": "P4/ncc", "share_of_atoms": 0.139, "formation_energy_eV_per_atom": -0.385, "structure_is_from": "the Materials Project"}], "energy_above_that_mixture_meV_per_atom": 108}, "structure": {"cell": {"a": 3.538, "c": 21.027}, "sites": [["Ta", "1a", 0, 0, 0], ["Nb", "1a", 0, 0, 0.342], ["Nb", "1b", "1/3", "2/3", 0.6849], ["Te", "1a", 0, 0, 0.5951], ["Te", "1a", 0, 0, 0.7748], ["Te", "1b", "1/3", "2/3", 0.2521], ["Te", "1b", "1/3", "2/3", 0.4318], ["S", "1b", "1/3", "2/3", 0.0709], ["S", "1b", "1/3", "2/3", 0.9287]], "relaxed_in": "r²SCAN+rVV10", "before_relaxation": {"source": "a calculated one from the Alexandria database", "space_group": "P3m1", "cell": {"a": 3.526, "c": 22.29}, "sites": [["Ta", "1a", 0, 0, 0], ["Nb", "1a", 0, 0, 0.3461], ["Nb", "1b", "1/3", "2/3", 0.6816], ["Te", "1a", 0, 0, 0.5956], ["Te", "1a", 0, 0, 0.7684], ["Te", "1b", "1/3", "2/3", 0.2593], ["Te", "1b", "1/3", "2/3", 0.4321], ["S", "1b", "1/3", "2/3", 0.0676], ["S", "1b", "1/3", "2/3", 0.9322]]}}, "notes_on_the_results": {"notes": ["Through its 6 S, Ta shares edges with 6 Ta. Through its 6 Te, each Nb shares edges with 6 Nb.", "The strongest bonds, judged by their lengths, form layers, and the shortest contact between those is Te–S at 3.81 Å.", "The magnetic order is undecided, since the lowest states are too close to rank with confidence."]}, "run_times": {"relaxation_and_ground_state": ["The learned potential PET-MAD, first guess at the structure, which DFT may not use (9 atoms): 11 s on 4 vCPUs (Intel Xeon).", "r²SCAN+rVV10 single point, 2 runs (9 atoms): 14 s (49 k-points, spin-polarised) and 15 s (242 k-points, light settings) on 4 vCPUs (AMD EPYC).", "r²SCAN+rVV10 single point, 18 runs (spin-polarised, light settings): from 10 s (9 atoms, 242 k-points) to 2.3 min (36 atoms, 72 k-points) on 16 vCPUs (AMD EPYC), summing to 8.3 min.", "r²SCAN+rVV10 relaxation, 5 runs (spin-polarised): from 23 s (9 atoms, 225 k-points, 2 steps) to 48 s (9 atoms, 450 k-points, 6 steps) on 16 vCPUs (AMD EPYC), summing to 2.7 min.", "r²SCAN+rVV10 single point with band energies (9 atoms, 450 k-points, bands at 122 k-points, spin-polarised): 38 s on 16 vCPUs (AMD EPYC).", "r²SCAN+rVV10 single point with density of states (9 atoms, 144 k-points, 1,152-point k-mesh for the density of states, spin-polarised): 23 s on 16 vCPUs (AMD EPYC).", "r²SCAN+rVV10+SOC single point with density of states (9 atoms, 144 k-points, 1,152-point k-mesh for the density of states): 66 s on 16 vCPUs (AMD EPYC).", "Together these used 3.5 vCPU-hours."]}}